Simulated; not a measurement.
{"formula": "RuSbTe", "space_group": "P2_1", "property": "surface energy and band edges", "of": {"face": "(1 0 0)", "termination": "SbTe, with 2 Ru at 0.78 Å beneath it as cut"}, "method": {"name": "r²SCAN on a slab, with HSE06 for the band edges that are marked so", "program": "dft", "known_error": "In our tests on ten faces, ionisation energies were on average 0.4 eV off in HSE06 and 0.8 in r²SCAN, and up to 1.1 and 1.7 too low (MgO), and seven faces' affinities 0.3 and 0.4 eV off on average, and up to 0.9 and 1.2; the surface energy is untested."}, "notes": ["The band edges are the crystal's own, and leave out the face's states in the gap.", "The cut breaks 4.5 Ru–Sb (2.72 Å) and 4.5 Ru–Te (2.68 Å) bonds per nm², besides 13.6 Sb–Te (3.45 to 3.52 Å) contacts, for the two new faces together.", "The slab is bare and stoichiometric. A learned potential (PET-OMat) chose its cut and starting positions, from which r²SCAN relaxed it, with its middle held. A reconstruction may have been missed.", "The values leave out spin–orbit coupling."], "caution": "The crystal's structure or ground state is in some doubt; see the notes after the results.", "structure": {"cell": {"a": 6.656, "b": 6.569, "c": 6.74, "beta": 114.35}, "sites": [["Ru", "2a", 0.223, 0, 0.4596], ["Ru", "2a", 0.2279, 0.5, 0.9573], ["Sb", "2a", 0.1496, 0.8532, 0.0784], ["Sb", "2a", 0.3554, 0.3592, 0.3706], ["Te", "2a", 0.1552, 0.6339, 0.5729], ["Te", "2a", 0.352, 0.1285, 0.8739]], "relaxed_in": "r²SCAN", "starting_structure": "a calculated one from the Alexandria database", "slab": {"atoms": 36, "thickness_A": 18.2, "surface_cell": {"a": 6.57, "b": 6.74, "gamma": 90.0}}}, "values": {"surface_energy_J_per_m2": 0.87, "ionisation_energy_eV": 4.94, "electron_affinity_eV": 4.0, "ionisation_energy_hse06_eV": 5.22, "electron_affinity_hse06_eV": 3.79, "gap_at_face_eV": 0.07, "empty_surface_states_below_conduction_bottom_eV": 0.87, "tensile_surface_stress_averaged_over_directions_N_per_m": 0.2, "outer_atoms_move_out_from_slab_middle_A": {"Te": -0.01, "Sb": -0.2}}, "ground_state": {"method": "r²SCAN", "program": "dft", "energy_above_hull_meV_per_atom": 11, "magnetic_order": "none"}, "notes_on_the_results": {"notes": ["The band edges in HSE06 rest on its gap for the crystal, of 1.42 eV. In our tests on eight semiconductors of Ru or Ir, HSE06's gaps were 0.3 eV wider than measured on average, and r²SCAN's were the nearer in six.", "The remaining notes are on the crystal's structure and ground state.", "The crystal lies 11 meV per atom above another structure of this formula, one from our own calculations in space group P2_1/c.", "Without spin–orbit coupling, a narrow gap in r²SCAN of a compound of Sb, Te, Hg or Tl can be too wide as well as too narrow."]}, "run_times": {"this_property": ["The learned potential PET-OMat, first guess at the structure, which DFT may not use (12 atoms): 8 s on 4 vCPUs (AMD EPYC).", "The learned potential PET-OMat, screening and relaxations of candidate slabs, 3 runs (at most 128 atoms): from 61 s (1 face) to 4.7 min (14 faces) on 16 vCPUs (AMD EPYC), summing to 6.8 min.", "r²SCAN relaxation in a fixed cell, 9 runs (cell with vacuum): from 37 s (24 atoms, 36 k-points, 4 steps) to 3.7 min (36 atoms, 36 k-points, 7 steps) on 16 vCPUs, summing to 13 min.", "r²SCAN single point, 15 runs: from 25 s (24 atoms, 12 k-points, cell with vacuum) to 3.0 min (36 atoms, 81 k-points, cell with vacuum) on 16 vCPUs, summing to 21 min.", "r²SCAN single point, 3 runs: from 56 s (12 atoms, 150 k-points) to 62 s (24 atoms, 12 k-points, cell with vacuum) on 4 vCPUs (Intel Xeon), summing to 3.0 min.", "r²SCAN single point with band energies (36 atoms, 81 k-points, bands at 16 k-points, cell with vacuum): 2.6 min on 16 vCPUs (Intel Xeon).", "r²SCAN single point with band energies, 2 runs (12 atoms, bands at 1 k-point): 21 s (56 k-points) and 24 s (72 k-points) on 4 vCPUs (Intel Xeon).", "HSE06 single point with band energies (12 atoms, 56 k-points, bands at 9 k-points): 2.1 min on 16 vCPUs (Intel Xeon).", "HSE06 single point, 4 runs: from 33 s (12 atoms, 56 k-points) to 4.1 min (24 atoms, 16 k-points, cell with vacuum) on 16 vCPUs, summing to 8.9 min.", "Together these used 15 vCPU-hours.", "These runs were for 3 cuts of its faces together."]}}